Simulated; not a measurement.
{"formula": "CsF", "space_group": "Fm-3m", "property": "relaxed structure and ground state", "method": {"name": "r²SCAN0", "program": "dft", "in_general": "The crystal is relaxed with density functional theory in a plane-wave PAW code, using r²SCAN0, a hybrid of r²SCAN with a quarter of exact exchange, with spin. DFT starts from a learned potential's guess (PET-MAD or PET-OMat) where that lies near the starting structure, and from the starting structure too where the guess goes far. A few collinear magnetic orders are tried wherever a moment survives, and the relaxation keeps the starting symmetry unless such an order lowers it. All this is at 0 K, for perfectly ordered crystals, without zero-point energy, spin–orbit coupling, a Hubbard U or long-range dispersion forces. Here r²SCAN relaxes each crystal first and searches its magnetic orders. r²SCAN0 then relaxes it again on a coarser k-mesh, and its energy is corrected to the usual mesh by the change that r²SCAN shows between the two. In HSE06, where we tested it, that leaves an error of about 2 meV per atom in an insulator, and up to 20 in a metal. Where both functionals give a crystal no moments and a gap of over 0.15 eV, and r²SCAN shows that the coarser mesh displaces its structure, that is corrected in the same way."}, "values": {"volume_Å3_per_atom": 26.79, "density_g_per_cm3": 4.71, "formation_energy_eV_per_atom": -2.885, "band_gap_eV": 8.46, "least_direct_gap_eV": 8.55, "magnetic_order": "none"}, "structure": {"cell": {"a": 5.985}, "sites": [["Cs", "4a", 0, 0, 0], ["F", "4b", 0.5, 0.5, 0.5]], "relaxed_in": "r²SCAN0", "starting_structure": "a measured one from the Crystallography Open Database", "before_relaxation": {"space_group": "Fm-3m", "cell": {"a": 6.008}, "sites": [["Cs", "4a", 0, 0, 0], ["F", "4b", 0.5, 0.5, 0.5]]}}, "measured": ["Measured at an unlisted temperature: a = 6.008 Å (Wyckoff, Crystal Structures, volume 1, 1963; COD 9008621). The relaxed volume is 1.1% smaller."], "notes_on_the_results": {"notes": ["Relaxed CsF: space group Fm-3m, 2 atoms in the primitive cell, 26.79 Å³ per atom, 4.71 g/cm³", "Neighbours: Cs has 6 F at 2.99 Å [CsF₆ octahedron]. F has 6 Cs at 2.99 Å.", "Formation energy: −2.885 eV per atom, from bcc Cs (space group Im-3m) and F₂ molecules.", "Magnetism: no moments.", "r²SCAN had relaxed the crystal to 27.16 Å³ per atom.", "Band gap (r²SCAN0): 8.46 eV, indirect, from X to Γ. The least direct gap is 8.55 eV, at X. On this structure r²SCAN's gap is 6.19 eV, and its least direct gap is 6.21 eV."]}, "run_times": {"this_calculation": ["r²SCAN single point, 4 runs (2 atoms): from 1 s (4×4×4 k-mesh) to 7 s (9×9×9 k-mesh) on 4 vCPUs, summing to 13 s.", "r²SCAN relaxation (2 atoms, 6×6×6 k-mesh, 2 steps): 10 s on 4 vCPUs (Intel Xeon).", "r²SCAN0 relaxation (2 atoms, 4×4×4 k-mesh, 3 steps): 5 s on 16 vCPUs (AMD EPYC).", "r²SCAN single point with band energies, 2 runs (2 atoms, 6×6×6 k-mesh): 1 s (bands at 6 k-points) and 3 s (bands at 46 k-points) on 4 vCPUs.", "r²SCAN0 single point with band energies (2 atoms, 5×5×5 k-mesh, bands at 1 k-point): 4 s on 16 vCPUs (Intel Xeon).", "Together these used 4.2 vCPU-minutes."]}}